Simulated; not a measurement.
{"step": "CH3CH(CH2)NCHCNC(CH2)CH3* → CH3CH(CH2)NCHCNC(CH2)CH2* + H*", "face": "δ-Ni₂Si(100)", "about": "Part of a network of reactions for the thermal atomic layer deposition of Ni2Si on itself. The slab was cut from the crystal at rev-vdW-DF2's lattice (a = 5.016, b = 3.715, c = 7.040 Å), and is 6.9 Å thick, with its lowest 44% of atoms held and Ni outermost. In rev-vdW-DF2 it had the lowest surface energy, by only 1 to 3%, of 57 endings of 9 low-index faces that aren't polar, each in its smallest cell, at chemical potentials midway between those of the film's equilibria with its two neighbouring solids. In rev-vdW-DF2's tests of this slab with Cl, CO and an adatom, a finer k-mesh than the energies' moved an energy of adsorption by up to 0.007 eV (0.5%), a wider cell (where the site was the same) by 0.009 eV (0.7%), and more held layers by 0.07 eV (5.0%), where the percentages are of those energies' mean size. The film is taken to be this form of the crystal, though it may grow in another, or be amorphous.", "method": "Plane-wave PAW DFT in our DFT code. rev-vdW-DF2 made the structures and vibrations, from starts that learned potentials proposed, and r²SCAN+rVV10, optB88-vdW and RPBE are single points on those structures. optB88-vdW is close kin to rev-vdW-DF2, so their agreement shows little, and RPBE has no dispersion, so it binds large fragments too weakly. A star marks what is adsorbed. Each fragment is alone in its cell on a clean face, where a film that grows is crowded and rough. Energies are electronic, with no zero-point energy unless they say so. The slab is Ni72Si36, with its lowest 48 atoms held, in a cell of 1.57 nm² by 25 Å, with a dipole correction. Its k-mesh is 2×2 shifted for structures and 2×2 shifted for energies, which are extrapolated from a Gaussian smearing of 0.2 eV. Each energy had a search for lower electronic states. rev-vdW-DF2's also tested for a magnet, and the other methods have spin only where it found one. Wavenumbers are with the slab held still, so by the reduced mass the stretch of a bond to one of its atoms is too low, by up to about half where that atom is much the lighter. Reactants and products are each at their lowest found, and apart, from runs that aren't among those timed here. Atoms count as bonded within 1.22 times the sum of their covalent radii plus 0.1 Å, and hollows of different stacking aren't told apart.", "search": "The learned potential PET-MAD began 18 scans and 40 guesses with the bonds half made, and refined the lowest, which it also tried at 24 other places. Another learned potential climbed from 32 copies of the lowest tops. DFT tried 3 of the lowest paths, and a lower one may exist. Moves between sites and conformers are taken to be faster than the step. One calculator jumped between all these structures, which is the likely cause of any warning on its trajectory's energy.", "known_errors": ["Against 15 barriers of small molecules on Ru, Rh, Ir and NiAl, derived from measurements (three are those of functionals that match molecular beams, one of them RPBE), the mean absolute error was 0.41 eV (46% of the mean size) in rev-vdW-DF2, 0.50 (55%) in r²SCAN+rVV10, 0.35 (39%) in optB88-vdW and 0.16 (18%) in RPBE. On average rev-vdW-DF2 put the 7 from the gas 0.56 eV (77%) too low, the 5 splittings on the surface 0.29 eV (31%) too low and the 3 recombinations 0.28 eV (22%) too high. In rev-vdW-DF2, 29 differences between them of over 0.2 eV (0.87 on average) were 58% off, and 86% had the right sign. So rev-vdW-DF2 missed our pass mark (0.2 eV and 25%, with differences under 50% off and 85% right in sign). RPBE met it. Trends between faces are barely tested. No measured case had a halogen, a precursor or a large ligand, or was on Mo or a silicide.", "A random 162 steps were searched again on PET-MAD alone, about three times as hard and from another seed. In rev-vdW-DF2 its top was over 0.1 eV lower (about 14% of a typical barrier) in 24, and that much higher in 11. Only 10 of the lower ones were converged saddles that lead to the products, and those were at most 0.5 eV lower.", "As a test of the program alone, VASP made r²SCAN+rVV10 single points on the same structures for 1099 steps of smaller fragments without spin. Its barriers differed from our DFT code's by a mean 0.004 eV (0.6% of their mean size), and by at most 0.03."], "outcome": "The top is a saddle that was converged on DFT's forces, with a negative curvature along its mode. DFT relaxations from its two sides gave the structures before and after it. Those could stop at 0.05 eV/Å, so either may be a shelf and no true minimum.", "top_above_the_reactants_eV": {"rev-vdW-DF2": 0.89, "r²SCAN+rVV10": 0.89, "optB88-vdW": 0.98, "RPBE": 0.91, "range": "0.09 eV, 10% of their mean size (0.09 eV without RPBE)"}, "reaction_energy_eV": {"rev-vdW-DF2": 0.32, "r²SCAN+rVV10": 0.3, "optB88-vdW": 0.41, "RPBE": 0.39, "range": "0.11 eV, 31% of their mean size (0.11 eV without RPBE)", "signs": "agree"}, "rates": {"about": "By transition-state theory, at kT/h over the highest in free energy of the top and the two sides, with no tunnelling, diffusion or count of equivalent paths. Where two fragments meet, a constant is per site, and is to be multiplied by both coverages. The adsorbate's atoms vibrate harmonically on a rigid slab, with imaginary modes and those under 50 cm⁻¹ raised to that, which understates the entropy of what is loosely bound.", "°C": [200, 300, 400], "forward": {"rev-vdW-DF2_zero_point_change_to_the_top_eV": -0.11, "rev-vdW-DF2_prefactor_over_the_top_at_300_°C_per_s": "2.2e+12", "log10_rate_constant_per_s": {"rev-vdW-DF2": [4.0, 5.5, 6.5], "r²SCAN+rVV10": [4.1, 5.5, 6.6], "optB88-vdW": [3.1, 4.7, 5.9], "RPBE": [3.8, 5.3, 6.4], "range": [1.0, 0.8, 0.7], "range_without_RPBE": [1.0, 0.8, 0.7]}}, "backward": {"rev-vdW-DF2_zero_point_change_to_the_top_eV": 0.02, "rev-vdW-DF2_prefactor_over_the_top_at_300_°C_per_s": "5.0e+12", "log10_rate_constant_per_s": {"rev-vdW-DF2": [6.4, 7.5, 8.3], "r²SCAN+rVV10": [6.2, 7.4, 8.2], "optB88-vdW": [6.4, 7.5, 8.3], "RPBE": [6.9, 8.0, 8.7], "range": [0.7, 0.6, 0.5], "range_without_RPBE": [0.2, 0.1, 0.1]}}}, "in_rev-vdW-DF2": {"apart": {"CH3CH(CH2)NCHCNC(CH2)CH3*": "C to 1 Ni (×4); N to 1 Ni; N to 1 Si", "CH3CH(CH2)NCHCNC(CH2)CH2*": "C to 1 Ni (×5); N to 1 Ni; N to 1 Si", "H*": "H to 2 Ni"}, "along_the_path": {"before": {"eV_against_the_top_on_the_structures_mesh": -0.44, "parting_C5–H6_Å": 1.14, "bonded": "C to 1 Ni (×3); H to 1 Ni; N to 1 Ni; N to 1 Si"}, "top": {"eV_against_the_top_on_the_structures_mesh": 0.0, "parting_C5–H6_Å": 1.68, "bonded": "C to 1 Ni (×4); H to 1 Ni; N to 1 Ni; N to 1 Si"}, "after": {"eV_against_the_top_on_the_structures_mesh": -0.12, "parting_C5–H6_Å": 2.25, "bonded": "C to 1 Ni (×4); H to 1 Ni and 1 Si; N to 1 Ni; N to 1 Si"}}, "at_the_top": {"bonds_to_the_slab_Å": {"C1–Ni(s)": [2.04], "C5–Ni(s)": [2.05], "H6–Ni(s)": [1.5], "N9–Ni(s)": [1.98], "C10–Ni(s)": [1.89], "N13–Si(s)": [1.86], "C16–Ni(s)": [1.95]}, "own_bonds_Å": {"C1–C4": 1.46, "C4–C5": 1.46, "C4–N9": 1.37, "N9–C10": 1.37, "C10–C11": 1.39, "C11–N13": 1.34, "N13–C14": 1.48, "C14–C16": 1.52, "C14–C19": 1.53}, "bader_charge_e": -1.31, "bader_charges_e": {"C1": -0.14, "C4": 0.41, "C5": -0.12, "N9": -1.14, "C10": 0.23, "C11": 0.48, "N13": -1.36, "C14": 0.33, "C16": -0.16, "C19": 0.02}, "work_function_eV": {"clean": 4.96, "with_it": 4.26}, "d_band_centre_of_the_bonded_atoms_when_clean_eV": -1.46, "largest_move_of_a_slab_atom_Å": 0.62, "wavenumbers_cm-1": "723i 60 114 123 127 136 216 239 286 295 305 333 340 342 390 402 435 439 475 517 560 584 593 656 666 699 807 812 824 858 911 929 950 989 1004 1015 1071 1086 1101 1113 1135 1208 1263 1271 1278 1305 1350 1356 1391 1407 1416 1424 1444 1448 1873 2818 2925 2937 2990 3000 3003 3004 3021 3052 3078 3081", "structure_Å": "C1 0.00 0.00 1.64; H2 0.01 1.08 1.84; H3 0.81 -0.53 2.15; C4 -1.30 -0.65 1.75; C5 -1.40 -2.06 2.07; H6 -1.54 -3.37 1.03; H7 -0.58 -2.45 2.69; H8 -2.39 -2.36 2.43; N9 -2.46 0.04 1.50; C10 -2.41 1.36 1.12; C11 -2.15 2.43 1.98; H12 -2.16 2.27 3.06; N13 -1.86 3.64 1.48; C14 -1.71 4.84 2.33; H15 -2.55 5.51 2.04; C16 -0.41 5.54 1.96; H17 0.45 4.95 2.32; H18 -0.37 6.55 2.40; C19 -1.82 4.57 3.83; H20 -1.72 5.52 4.36; H21 -2.79 4.13 4.10; H22 -1.01 3.90 4.17; Ni(s) 0.45 -0.22 -0.34; Ni(s) -0.90 -2.38 0.11; Ni(s) -3.81 -0.33 0.10; Ni(s) -2.61 1.75 -0.72; Si(s) -1.51 3.80 -0.33; Ni(s) -0.17 5.71 0.03"}}, "notes": ["Whatever has over nine atoms other than H is in a wider cell than the rest. Each energy is taken against its own cell's clean slab."], "run_times": ["a search for a fragment's poses with the learned potential PET-MAD (130 atoms): 1,798 s on 16 vCPUs (Intel Xeon).", "a search for a step's saddles with the learned potential PET-MAD (130 atoms): 1,423 s on 16 vCPUs (Intel Xeon).", "rev-vdW-DF2 search for a saddle and its ends in our DFT code, with the learned potential PET-MAD choosing the steps, 2 runs (130 atoms): 695 to 875 s each on 16 vCPUs (AMD EPYC).", "rev-vdW-DF2 relaxation of a slab in our DFT code (108 atoms): 70 s on 16 vCPUs (AMD EPYC).", "rev-vdW-DF2 single point on a slab in our DFT code, with a search for lower electronic states, 3 runs (108 to 130 atoms): 65 to 739 s each on 16 vCPUs (AMD EPYC).", "r²SCAN+rVV10 single point on a slab in our DFT code, with a search for lower electronic states, 2 runs (108 to 130 atoms): 200 to 272 s each on 16 vCPUs (AMD EPYC).", "optB88-vdW single point on a slab in our DFT code, with a search for lower electronic states, 2 runs (108 to 130 atoms): 73 to 76 s each on 16 vCPUs (AMD EPYC).", "RPBE single point on a slab in our DFT code, with a search for lower electronic states, 2 runs (108 to 130 atoms): 47 to 70 s each on 16 vCPUs (AMD EPYC).", "searches for saddles and their ends with a learned potential, and not DFT (130 atoms): 37 s on one shared H100.", "rev-vdW-DF2 force constants of an adsorbate by finite differences in our DFT code, 4 runs (130 atoms): 1,024 to 2,536 s each on 16 vCPUs (AMD EPYC, Intel Xeon)."]}